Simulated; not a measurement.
{"formula": "C6H3N5", "space_group": "P2_1/c", "property": "effective masses", "method": {"name": "r²SCAN+rVV10 without spin–orbit coupling or phonons, as the bare bands' conductivity masses, averaged over each edge's carriers at 300 K", "program": "The DFT code and BoltzTraP2 26.3.1"}, "notes": ["A carrier's mass is the harmonic mean over directions.", "The distance to the next band is the least at one k-point, among the states within 0.1 eV of the edge.", "Coordinates of k are in the reciprocal axes of the conventional cell.", "The remaining notes are on the crystal's structure and ground state.", "In a crystal of molecules, the gap in r²SCAN+rVV10 was typically 35 to 45% narrower than by G₀W₀ in our tests."], "structure": {"cell": {"a": 8.706, "b": 10.154, "c": 6.988, "beta": 99.51}, "sites": [["C", "4e", 0.0808, 0.0138, 0.2405], ["C", "4e", 0.0805, 0.539, 0.2705], ["C", "4e", 0.1492, 0.6007, 0.8205], ["C", "4e", 0.1764, 0.1061, 0.165], ["C", "4e", 0.3096, 0.6236, 0.8278], ["C", "4e", 0.4011, 0.5334, 0.7548], ["H", "4e", 0.0771, 0.6727, 0.878], ["H", "4e", 0.3619, 0.7138, 0.8895], ["H", "4e", 0.4751, 0.0419, 0.7459], ["N", "4e", 0.149, 0.2219, 0.0774], ["N", "4e", 0.2128, 0.5582, 0.2818], ["N", "4e", 0.2872, 0.2378, 0.5379], ["N", "4e", 0.3307, 0.0778, 0.1755], ["N", "4e", 0.398, 0.1787, 0.0935]], "relaxed_in": "r²SCAN+rVV10", "starting_structure": "a measured one from the Crystallography Open Database"}, "values": {"electron_mass_mₑ": 4.9, "electron_masses_by_direction_mₑ": {"at 10° from [101]": 2.3, "at 3° from [10−1]": 7.0, "along b": 32}, "electron_density_of_states_mass_mₑ": 8.4, "effective_density_of_conduction_states_at_300_K_per_cm3": 6.1e+20, "conduction_bottom_at": "Γ", "distance_to_the_next_conduction_band_eV": 0.0, "hole_mass_mₑ": 8.7, "hole_masses_by_direction_mₑ": {"along b": 7.0, "at 9° from [101]": 7.0, "at 4° from [10−1]": 17}, "hole_density_of_states_mass_mₑ": 9.2, "effective_density_of_valence_states_at_300_K_per_cm3": 7e+20, "valence_top_at": "near k = (0.24, 0, 0.2)", "distance_to_the_next_valence_band_eV": 0.0}, "ground_state": {"method": "r²SCAN+rVV10", "program": "dft", "energy_above_hull_meV_per_atom": 381, "magnetic_order": "none"}, "notes_on_the_results": {"on_the_method": {"known_error": "We have no test on crystals of molecules or on bands as narrow as its electrons' and holes', whose masses depend strongly on the functional, and whose real carriers often hop as small polarons."}}, "run_times": {"this_property": ["r²SCAN+rVV10 single point with band energies, 6 runs (56 atoms, 20 k-points): from 8 s (bands at 32 k-points) to 44 s (bands at 320 k-points) on 16 vCPUs, summing to 2.8 min.", "BoltzTraP2, band interpolation and Boltzmann transport (56 atoms, 8 bands, 428 irreducible k-points): 3 s on 4 vCPUs (AMD EPYC).", "Together these used 46 vCPU-minutes."]}}